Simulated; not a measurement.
{"formula": "LiPdF5", "space_group": "C2/c", "property": "spin–orbit splittings at the band edges", "method": {"name": "r²SCAN with spin–orbit coupling", "program": "dft", "known_error": "In our tests on 11 semiconductors with no atom heavier than tellurium, r²SCAN's split-off energies were typically 5% under the measured ones (in Carrier and Wei, arXiv:cond-mat/0403409), while its gaps are usually too narrow, and its spin splittings have had only one test against measurement (Sakano et al., arXiv:1205.3005)."}, "notes": ["The bands, and so the gap, were made self-consistent with spin–orbit coupling, with no atom moved.", "The crystal has an inversion, which with time reversal keeps every level twofold, so no band's spins are split.", "Coordinates of k are in the reciprocal axes of the conventional cell."], "caution": "The crystal's structure or ground state is in some doubt; see the notes after the results.", "structure": {"cell": {"a": 7.682, "b": 7.54, "c": 7.304, "beta": 118.51}, "sites": [["Li", "4e", 0, 0.3977, 0.25], ["Pd", "4a", 0, 0, 0], ["F", "4e", 0, 0.9086, 0.25], ["F", "8f", 0.0508, 0.2404, 0.4631], ["F", "8f", 0.2227, 0.4561, 0.8452]], "relaxed_in": "r²SCAN", "starting_structure": "a calculated one from the Alexandria database"}, "values": {"r²SCAN_gap_without_the_coupling_eV": 0.77, "r²SCAN_gap_with_the_coupling_eV": 0.78, "valence_top_at": "zone-boundary point k = (0, 1, 0)", "conduction_bottom_at": "zone-boundary point k = (0, 1, 0)", "valence_spin_splitting_meV": 0, "valence_spin_splitting_coefficient_α_eV_Å": 0, "conduction_spin_splitting_meV": 0, "conduction_spin_splitting_coefficient_α_eV_Å": 0}, "ground_state": {"method": "r²SCAN", "program": "dft", "energy_above_hull_meV_per_atom": 47, "magnetic_order": "none"}, "notes_on_the_results": {"notes": ["Without the coupling, neither edge is a threefold level that lies clear of the other bands, so no split-off energy is given.", "The remaining notes are on the crystal's structure and ground state.", "In our tests on compounds of Rh, Ir, Pd, Pt or Au with oxygen or a halogen, so narrow a gap in r²SCAN was typically 45 to 65% narrower than HSE06's, which may itself be too wide."]}, "run_times": {"this_property": ["r²SCAN+SOC single point with band energies (14 atoms, 75 k-points, with a search for the band edges over many further k-points): 13 s on 16 vCPUs (Intel Xeon)."]}}